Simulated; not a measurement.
{"formula": "InSbS3", "space_group": "Pnma", "property": "point defect", "of": {"defect": "interstitial S"}, "method": {"name": "r²SCAN+rVV10 supercell at one k-point, searched from several starting structures in PBEsol, corrected for its size, and set against HSE06's band edges, with the energies of the states that are stable or nearly so from a larger supercell of 120 atoms", "program": "VASP 6.6.1, with our DFT code for the band edges and the permittivity, and pydefect 0.10.1 for the correction", "known_error": "This sort of defect wasn't checked systematically, but donors' levels deeper than 0.1 eV were 0.4 eV from measured ones on average, and anion vacancies' 0.6 eV; formation energies were 0.5 eV off for Schottky and Frenkel pairs, nearly all in halides, and a like calculation of neutral oxygen vacancies was 0.8 eV off; those tests had no larger supercell."}, "notes": ["Charges from +2 to −2 were calculated, in a supercell of 60 atoms whose images lie 10.1 Å apart. There, at one mean-value k-point, away from Γ, VASP relaxed 41 defect structures with PBEsol, and then, with r²SCAN+rVV10, the best at each charge that the defect held. A relaxation stops, often at its first step in the second functional, once it is predicted to gain under 4 meV more in the first or 8 meV in the second, and that gain is counted. One that runs out of steps may have up to 50 meV left. The size correction (after Kumagai and Oba) uses a static permittivity of 16 to 37 by axis.", "The remaining notes are on the crystal's structure and ground state.", "The gap in r²SCAN+rVV10 is typically 20 to 30% too narrow, by our tests."], "caution": "The crystal's structure or ground state is in some doubt; see the notes after the results.", "structure": {"cell": {"a": 9.325, "b": 3.824, "c": 13.277}, "sites": [["In", "4c", 0.1526, 0.25, 0.0438], ["Sb", "4c", 0.0268, 0.25, 0.6505], ["S", "4c", 0.001, 0.25, 0.8833], ["S", "4c", 0.1587, 0.25, 0.484], ["S", "4c", 0.3094, 0.25, 0.2082]], "relaxed_in": "r²SCAN+rVV10", "starting_structure": "a calculated one from the Materials Project"}, "values": {"host_band_gap_eV": 2.14, "stable_charges": [2, 0, -2], "further_charges_may_be_stable": true, "transition_levels": [{"charges": "+2/0", "above_valence_band_eV": 0.96, "below_conduction_band_eV": 1.18}, {"charges": "0/-2", "above_valence_band_eV": 2.12, "below_conduction_band_eV": 0.01}], "formation_energy_with_fermi_level_at_valence_band_top_eV": {"+2": -0.77, "+1": 0.33, "0": 1.15, "-1": 3.29, "-2": 5.4}, "formation_energy_with_fermi_level_in_mid_gap_eV": 1.15, "growth_for_these_energies": {"favours_the_defect": "most", "chemical_potentials_from_elements_at_0_K_eV": {"S": 0.0}, "in_equilibrium_with": ["elemental S"]}, "opposite_growth": {"chemical_potentials_from_elements_at_0_K_eV": {"S": -0.57}, "in_equilibrium_with": ["elemental Sb", "solid In₂S₃ from the Materials Project"], "adds_to_formation_energy_eV": 0.57}, "capture_of_a_carrier": {"charge_before": 1, "captures": "hole", "zero_phonon_line_eV": 1.1, "relaxation_energy_eV": 1.07, "mean_phonon_energy_meV": null, "huang_rhys_factor": null, "classical_barrier_to_nonradiative_capture_eV": null, "emission_peak_if_radiative_eV": null, "emission_width_at_300_K_eV": null}}, "ground_state": {"method": "r²SCAN+rVV10", "program": "our DFT code", "energy_above_hull_meV_per_atom": 0, "magnetic_order": "none"}, "notes_on_the_results": {"notes": ["Aligned by the mean electrostatic potential, HSE06's valence-band top lies 0.30 eV below r²SCAN+rVV10's, and its conduction-band bottom 0.21 eV above r²SCAN+rVV10's, whose gap is 1.62 eV with the supercell's settings. These values leave out spin–orbit coupling, which narrows the ground state's gap by 0.03 eV. Unless it is said below, a deep level stays put while those edges move, so its depth changes by that edge's shift.", "With r²SCAN+rVV10, VASP also relaxed the states that are stable or nearly so in a larger supercell, of 120 atoms whose images lie 14.8 Å apart, and corrected them likewise. That changed their energies by −0.06 eV at +2, −0.09 eV at +1, −0.07 eV at 0, −0.09 eV at −1 and +0.08 eV at −2. The results include those changes, while the structures, the relaxation that follows a capture and any other state's energy are the first cell's. Counting from the valence-band top, the first cell alone gave (+2/0) at 0.96 eV; (0/−2) at 2.05 eV.", "The level (+2/0) takes more than one electron at once (negative U), and there the charge +1 lies 0.14 eV higher. The level (0/−2) takes more than one electron at once, but there the charge −1 lies 0.02 eV higher, so near that a negative U isn't shown.", "At a charge of −2, it has 2 Sb at 2.36 to 2.73 Å and 2 S at 2.68 to 2.77 Å, and one S atom has moved 0.8 Å away from it. At a charge of 0, it has 1 S at 2.02 Å, and one S atom has moved 1.0 Å away from it. At a charge of +2, it has 2 S at 2.03 to 2.10 Å, and one S atom has moved 0.8 Å off its site.", "At a charge of +1 the defect can capture a hole from the valence-band top, which frees 1.10 eV. The atoms then rearrange, by 35.2 amu^½ Å in mass-weighted distance, and give 1.07 eV to phonons, so the emission peaks at 0.03 eV. Of that relaxation, 0.18 eV is the correction for the cell's size, mostly for the ions' polarisation beyond it. The motion and its forces are only those within the cell. An atom moves by 1.5 Å or more, so that distance is too long if a like site lies nearer. By the forces that set off that motion, the phonons' mean energy is 9 meV, and so the Huang–Rhys factor is 122. That makes the band 0.23 eV wide at half its height in the cold, and 0.56 eV at 300 K. The two states' parabolas cross 0.00 eV up, which is the classical barrier to capture without light. Any error in HSE06's gap passes into these energies. This capture is at the level (+2/+1), 1.10 eV above the valence-band top and 1.04 eV below the conduction-band bottom. That isn't among the levels above, since the state at a charge of +1 misses being stable by 0.14 eV where it comes nearest. In that state, with one unpaired electron and 43% of the atoms' spin on one S, it has 1 S at 1.99 Å. One pair of parabolas doesn't describe so long a move, so the phonons' energy, the Huang–Rhys factor and the barrier can't be trusted. By these energies so much of what the capture frees goes to phonons that it would hardly give light, so its peak and width are only for information. In our tests in GaN, this method's emission peaks were 0.15 to 0.9 eV too low.", "At a charge of −2 at least one starting structure didn't settle, or rearranged the whole cell, and is left out. That near the conduction-band bottom, and at so high a charge, (0/−2) may not lie in the gap at all, given the error of the correction for the cell's size. Not every starting structure settled in the search for a distortion that traps a hole at a charge of −2, so a lower state at a charge of −1 may have been missed.", "With the Fermi level less than 0.38 eV above the valence-band top its energy is below zero, so it would form until it had pushed the Fermi level back.", "The level (0/−2) lies inside r²SCAN's own conduction band, and would leave the gap if it moved with that edge to HSE06's. Each charge's spin was chosen in PBEsol, at a k-point that splits degenerate levels, so a higher one may be the true one. Only its likeliest places were calculated, so a lower one may have been missed. Only the nearest neighbours are listed, so longer bonds may be left out.", "The remaining notes are on the crystal's structure and ground state.", "Learned potentials relaxed some other structures of this formula and put them higher, and DFT didn't calculate them, so one may still be lower."]}, "run_times": {"this_property": ["Our DFT code, r²SCAN single point, 2 runs (20 atoms): 11 s (20 k-points) and 27 s (84 k-points) on 4 vCPUs (AMD EPYC).", "Our DFT code, r²SCAN single point with band energies, 2 runs (20 atoms, 20 k-points): 8 s (bands at 24 k-points) and 14 s (bands at 67 k-points) on 16 vCPUs (AMD EPYC).", "Our DFT code, r²SCAN single point with band energies (20 atoms, 48 k-points, bands at 4 k-points): 20 s on 4 vCPUs (AMD EPYC).", "Our DFT code, HSE06 single point with band energies (20 atoms, 24 k-points, bands at 7 k-points): 4.7 min on 16 vCPUs (AMD EPYC).", "Our DFT code, r²SCAN DFPT Γ-point phonons, permittivity and Born charges with their ground state (20 atoms, 36 k-points, further k-points of its own for the field's response): 95 s on 16 vCPUs (AMD EPYC).", "pydefect, finite-size charge corrections, 39 runs: 2 to 3 s each on 4 vCPUs (AMD EPYC), summing to 1.7 min.", "Its runs, timed or not, include those on the perfect crystal, and any on an element, but not those behind its hull of competing phases."]}}